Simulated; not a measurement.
{"material": "amorphous Si₇₀B₁₅La₁₅ oxide", "nominal_atomic_percent": {"B": 5.26, "La": 5.26, "O": 64.91, "Si": 24.56}, "how_its_cells_were_made": "The learned potential PET-MAD-S 1.6 cooled 6 melts of about 98 atoms (starting temperature 4100 to 4400 K) at 110 to 120 K/ps, with its pressure corrected to DFT's, to 45% of their starting temperature, and then to 300 K in a few ps. VASP, in r²SCAN+rVV10 without spin, then relaxed each glass's atoms and volume at 0 K. Springs kept the hot anions from pairing. So fast a quench leaves more disorder than a real glass has, and the composition may really crystallise or unmix.", "caution": "Some of these results are doubtful; see the notes after them.", "cell": "Number 5 of 6. One cell's values scatter about the glass's.", "atoms_in_the_cell": {"B": 6, "La": 6, "O": 66, "Si": 24}, "structure": {"method": "A learned potential's quench, last relaxed in r²SCAN+rVV10 by our DFT code.", "cubic_cell_side_angstrom": 11.449, "positions_angstrom": {"B": [[10.31, 5.14, 2.22], [3.71, 0.29, 10.62], [0.82, 1.8, 3.48], [6.41, 3.34, 11.37], [2.76, 7.52, 1.15], [0.31, 4.11, 3.97]], "La": [[4.54, 8.11, 9.65], [6.97, 5.92, 2.09], [1.19, 5.88, 7.84], [0.95, 9.61, 6.44], [8.33, 4.73, 5.2], [5.74, 4.55, 8.44]], "O": [[6.24, 5.43, 6.09], [0.68, 1.98, 11.34], [4.53, 0.14, 6.8], [9.11, 1.92, 8.5], [3.34, 9.45, 7.99], [3.21, 1.4, 11.21], [10.66, 4.05, 8.29], [2.79, 6.22, 0.81], [3.25, 4.71, 7.47], [8.68, 0.55, 4.43], [9.15, 5.13, 2.89], [6.5, 9.57, 3.78], [0.19, 8.44, 8.27], [11.44, 1.67, 7.43], [6.63, 1.5, 7.81], [4.17, 6.87, 5.42], [5.84, 10.08, 1.36], [2.05, 0.16, 7.59], [1.13, 9.75, 3.46], [10.04, 6.48, 8.11], [10.44, 7.45, 10.47], [6.4, 8.21, 6.03], [10.77, 10.79, 5.64], [6.24, 1.08, 5.21], [8.51, 11.32, 6.93], [1.32, 11.27, 1.29], [2.27, 6.37, 9.72], [7.51, 3.01, 3.99], [10.55, 5.79, 1.03], [7.84, 11.23, 9.42], [3.83, 10.53, 11.26], [4.88, 5.81, 3.05], [3.53, 4.3, 4.85], [11.41, 1.71, 2.43], [0.31, 5.11, 4.96], [2.29, 2.51, 6.44], [3.48, 10.51, 2.52], [8.16, 6.91, 0.43], [8.98, 8.88, 8.71], [1.19, 7.3, 5.92], [9.26, 5.14, 10.28], [6.05, 2.96, 10.22], [5.2, 6.86, 7.91], [7.69, 7.13, 4.05], [10.25, 0.15, 0.65], [2.52, 3.96, 11.01], [6.78, 3.77, 1.04], [8.07, 4.7, 7.93], [0.78, 2.88, 4.31], [1.95, 2.37, 9.06], [4.64, 5.63, 10.41], [1.79, 0.83, 3.71], [9.62, 3.06, 6.07], [11.44, 7.42, 3.53], [4.84, 2.82, 6.68], [4.04, 0.3, 9.3], [8.87, 9.62, 11.14], [10.66, 9.16, 1.64], [11.42, 4.45, 2.71], [8.65, 9.38, 5.2], [1.62, 8.16, 1.5], [3.92, 8.29, 0.99], [8.4, 10.27, 2.12], [6.71, 0.68, 2.76], [6.55, 8.97, 9.87], [2.35, 6.31, 3.7]], "Si": [[7.35, 8.53, 4.74], [8.04, 0.76, 8.17], [0.97, 6.55, 4.5], [2.08, 2.46, 10.67], [7.35, 1.44, 4.07], [9.4, 5.06, 8.69], [3.09, 5.49, 10.83], [6.88, 10.54, 2.54], [10.16, 2.66, 7.49], [9.17, 10.89, 5.51], [9.55, 6.38, 11.34], [4.27, 9.89, 1.24], [0.15, 0.94, 1.02], [1.95, 10.97, 2.75], [0.43, 8.58, 2.49], [10.26, 7.92, 8.92], [3.83, 5.81, 4.21], [3.45, 3.63, 6.3], [9.55, 10.16, 1.01], [5.57, 1.36, 6.6], [1.56, 1.72, 7.63], [3.57, 11.01, 7.95], [7.99, 9.65, 9.79], [5.53, 6.87, 6.32]]}}, "density": {"method": "The volume that VASP's r²SCAN+rVV10 gave after the learned potential's quench.", "known_error": "It was 4% from the measured density (root mean square) in 45 oxide glasses and dense films.", "g_per_cm3": 2.91}, "thermal_conductivity": {"method": "Calculated by the harmonic theory of Allen and Feldman, in r²SCAN+rVV10 without spin, by our plane-wave PAW DFT code. That relaxed the cell's atoms again at its volume, to 0.003 eV/Å, and found its force constants by perturbation theory, at 500 eV and Γ. They were interpolated to 4×4×4 wavevectors, with the long-ranged forces of the Born charges. A mode's diffusivity sums its couplings to the others by the heat flux, and we gave that sum's delta function a Gaussian's standard deviation of 1.4 meV, which is four spacings of the lower half of the modes. The modes have Bose–Einstein statistics, and the structure is frozen at every temperature. Anharmonicity, the long free paths of sound waves, any electrons' heat and a film's interfaces are left out.", "known_error": "It usually reads low, and it failed its check on films. For about 55 bulk oxide glasses at room temperature, it gave a median 0.8 of the measured value, and 0.65 to 1.1 for eight in ten. About a quarter of those were measured as diffusivities, which we multiplied by our own heat capacities. For 19 oxide and nitride films the median was 0.8 too, but that range was 0.5 to 1.6, and it predicted the changes between one laboratory's films no better than assuming none. In–Zn and In–Ga–Zn oxides read 0.45 to 0.75, and no oxide of Hf or Zr could be checked. Other temperatures are nearly unchecked, and the cold values can be much lower still, as Si₃N₄'s was at 100 K.", "at_300_k_w_per_m_k": 0.652, "along_x_y_and_z_at_300_k_w_per_m_k": [0.67, 0.751, 0.533], "by_temperature_w_per_m_k": {"100 K": 0.351, "150 K": 0.466, "200 K": 0.547, "250 K": 0.606, "300 K": 0.652, "400 K": 0.715, "500 K": 0.755, "600 K": 0.782}}, "dielectric_response": {"method": "Perturbation theory in r²SCAN+rVV10 by our DFT code, on a shifted 2×2×2 mesh, with the ions' part from the harmonic modes at Γ. One soft mode can dominate that part in a cell.", "known_error": "These weren't themselves checked against measurements. In 356 oxide cells both constants were a median 2% above those of a method in VASP, whose static constant erred by about 25% against measured oxides. That one was 1.6 to 1.8 times too high for five of nine films with much La or Zr, and only 0.4 to 0.6 of the four highest measured constants, those of Nb₂O₅, SrTa₂O₆, LaLuO₃ and a bismuth borate.", "electronic_dielectric_constant": 2.45, "static_dielectric_constant": 6.04, "mean_born_charges_e": {"B": 2.18, "La": 3.78, "O": -1.73, "Si": 3.26}}, "notes_on_the_results": {"caution": ["In this cell, as last relaxed in r²SCAN+rVV10 by our DFT code, boron has only two neighbours within 2 Å at 1 of 6 sites. The learned potential's fast quench often leaves such atoms, which a real glass needn't have. In r²SCAN+rVV10, cells with them typically have a harmonic mode at 1,800 to 2,100 cm⁻¹, which cells without them lack."]}, "run_times": ["r²SCAN+rVV10 relaxation, perturbation theory with a field and Allen–Feldman sums in our DFT code (102 atoms): 517 s on 16 vCPUs (AMD EPYC)."]}